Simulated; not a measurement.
{"formula": "SrLaSbTe", "space_group": "R3m", "property": "large polarons", "method": {"name": "r²SCAN+rVV10, by Fröhlich's model and Feynman's solution of it, from the band masses, the Born charges and the vibrations at Γ, with the response to a field in r²SCAN", "program": "dft", "known_error": "In our tests on six simple semiconductors and halides, the electrons' coupling lay within 20% of the value that follows from measurements in five (listed by Devreese, arXiv:cond-mat/0004497) and was half of it in CuCl (whose measured phonon we took from memory), and holes, edges of d or f bands and compounds of Pb, Bi or Po weren't tested."}, "notes": ["Spin–orbit coupling is left out. Where an edge is made of the levels of Sb or Te, other than s levels, it can change that carrier's mass severalfold, and the other values change with the mass.", "Masses are in electron masses, at the polar phonons' energy from each band edge, and α is the Fröhlich coupling. The model leaves out short-range forces, which can trap a carrier whatever its α.", "Here k is in the reciprocal vectors of the cell that is given.", "The remaining notes are on the crystal's structure and ground state.", "Without spin–orbit coupling, a narrow gap in r²SCAN+rVV10 of a compound of Sb, Te, Hg or Tl can be too wide as well as too narrow.", "With spin–orbit coupling a gap in r²SCAN+rVV10 is usually too narrow, so it needn't be nearer the real one than the gap without."], "caution": "Some of these results are doubtful; see the notes after them.", "structure": {"cell": {"a": 4.674, "c": 22.954}, "sites": [["Sr", "3a", 0, 0, 0], ["La", "3a", 0, 0, 0.4928], ["Sb", "3a", 0, 0, 0.7514], ["Te", "3a", 0, 0, 0.2448]], "relaxed_in": "r²SCAN+rVV10", "starting_structure": "a calculated one from the Alexandria database"}, "values": {"electron_frohlich_coupling": 0.835, "electron_polaron_binding_meV": 17, "electron_polaron_mass_m_e": 0.37, "hole_frohlich_coupling": 0.979, "hole_polaron_binding_meV": 20, "hole_polaron_mass_m_e": 0.62, "mean_longitudinal_polar_phonon_meV": 20}, "ground_state": {"method": "r²SCAN+rVV10", "program": "dft", "energy_above_hull_meV_per_atom": 66, "magnetic_order": "none"}, "notes_on_the_results": {"notes": ["ε∞ is 9.04 and ε₀ is 17.5, and 1/ε∞ − 1/ε₀, as a mean over directions, is 0.0533. The longitudinal polar modes that screen most lie at about 21 meV.", "Electrons, at the zone-boundary point k = (0, 0.5, 1): the conductivity mass is 0.31, and α uses ⟨√m⟩² = 0.36. Summed over the polar modes, α is 0.83, and with a mean phonon of 20 meV the length √(ħ/2mω) is 22.7 Å. The polaron is bound by 17.1 meV, and its mass is 0.37. With the band's anisotropy, the coupling is taken to add to the polaron's mass as α = 0.99 would in a round band. By direction and band, the masses run from about 0.22 to 1.5 or more, so one mass stands for them only roughly.", "Holes, at Γ: the conductivity mass is 0.52, and α uses ⟨√m⟩² = 0.50, over 2 bands. Summed over the polar modes, α is 0.98, and with a mean phonon of 20 meV the length √(ħ/2mω) is 19.4 Å. The polaron is bound by 20.1 meV, and its mass is 0.62.", "With so narrow a calculated gap, ε∞ and a light band's mass can be far off, and the polarons' values with them."]}, "run_times": {"this_property": ["r²SCAN+rVV10 finite-difference Γ-point phonons with their ground state (4 atoms, 196 k-points): 24 s on 16 vCPUs (AMD EPYC).", "r²SCAN DFPT permittivity and Born charges with their ground state (4 atoms, 196 k-points, further k-points of its own for the field's response): 37 s on 4 vCPUs (AMD EPYC).", "r²SCAN+rVV10 single point with band energies, 2 runs (4 atoms, 196 k-points): 20 s (bands at 56 k-points) and 26 s (bands at 98 k-points) on 4 vCPUs (Intel Xeon).", "Together these used 12 vCPU-minutes."]}}